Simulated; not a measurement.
{"formula": "Ag5Zn2F12", "space_group": "C2/m", "property": "magnetic ground state among collinear orders", "method": {"name": "r²SCAN", "program": "dft", "known_error": "On insulators without a U in our tests, it told rightly whether a magnet has a net moment or is an antiferromagnet in 124 of 135, missed measured ordered moments by 0.4 μB on average, and gave an order to 9 of 22 that really have none. Its competing phases and elements may have used any of our builds. Put on one zero, their energies agreed within 0.13 meV per atom in nine of ten, but about one magnetic run in fifty ended in another state."}, "notes": ["The moments are spins alone, and a site's is that within a sphere whose radius is about 0.4 of its atom's shortest bond.", "A label such as Ag1 counts that element's sites, in the structure's order."], "caution": "Some of these results are doubtful; see the notes after them.", "structure": {"cell": {"a": 12.409, "b": 6.036, "c": 7.321, "beta": 104.73}, "sites": [["Ag", "2a", 0, 0, 0], ["Ag", "4i", 0.2925, 0, 0.6526], ["Ag", "4i", 0.3297, 0, 0.1276], ["Zn", "4h", 0, 0.2434, 0.5], ["F", "4i", 0.0391, 0, 0.3457], ["F", "4i", 0.4757, 0, 0.6664], ["F", "8j", 0.1331, 0.2405, 0.0442], ["F", "8j", 0.1634, 0.2683, 0.6477]], "relaxed_in": "r²SCAN", "starting_structure": "a calculated one from the Alexandria database"}, "values": {"magnetic_order": "antiferromagnetic", "kind_of_order_is_decided_in_this_method": false, "net_moment_μB_per_formula_unit": 0.0, "site_moments_μB": {"Ag1": [0.42, -0.42], "Ag2": [0.09, -0.09], "Ag3": [0.46, -0.46], "F4": [0.09, -0.09]}, "list_of_orders": [{"order": "the ground state's order (spins opposed in all of the Ag3–Ag3 pairs at 3.83 Å, all of the Ag1–Ag3 pairs at 3.93 Å, none at 3.96 Å, all of the Ag3–Ag3 pairs at 5.99 Å and none at 6.04 Å)", "energy_meV_per_magnetic_atom": -0.8}, {"order": "spins opposed in none of the Ag3–Ag3 pairs at 3.83 Å, all of the Ag1–Ag3 pairs at 3.93 Å, all at 3.96 Å, all of the Ag3–Ag3 pairs at 5.99 Å and none at 6.04 Å", "energy_meV_per_magnetic_atom": -0.4}, {"order": "spins opposed in none of the Ag3–Ag3 pairs at 3.83 Å, all of the Ag1–Ag3 pairs at 3.93 Å, all at 3.96 Å, none of the Ag3–Ag3 pairs at 5.99 Å and none at 6.04 Å", "energy_meV_per_magnetic_atom": 0}]}, "ground_state": {"method": "r²SCAN", "program": "dft", "energy_above_hull_meV_per_atom": 32}, "notes_on_the_results": {"notes": ["By their coarse meshes of k-points, the list's energies can be several meV off.", "The lowest orders that were compared lie within 1 meV per magnetic atom of each other, so in this method the crystal would order only below about 10 K, if at all, unless other pairs of spins couple more strongly.", "The magnetic order is undecided, since the lowest states are too close to rank with confidence. One of them has a net moment of 1.0 μB per formula unit, and the values are for another. Spins are opposed in all of the Ag3–Ag3 pairs at 3.83 Å and in all of the Ag1–Ag3 pairs at 3.93 Å.", "This is the lowest state found from 14 collinear starts. The list's distances and energies, per magnetic atom, are from rougher runs with fewer k-points, on the structure relaxed from parallel spins. With the full k-points, and relaxed only where that promised a gain, this state lies 0.8 meV per magnetic atom below the state that parallel spins led to. Relaxing this order promised next to no gain, so its structure is the one to which the parallel start relaxed. Some spins of a parallel start turned over by themselves, so there is no relaxed parallel state to compare with. The list leaves out further states, from +0.1 up. The atoms that count as magnetic here are 3/5 of the Ag.", "Without a U, the gap in r²SCAN of a compound with moments on an open d shell can be several times too narrow."]}}